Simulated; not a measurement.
{"formula": "CsBiCdTe3", "space_group": "Cmcm", "property": "electric field gradients and quadrupole couplings", "method": {"name": "r²SCAN+rVV10", "program": "dft", "known_error": "In our tests on 74 crystals, 83 quadrupole couplings of various elements lay typically 10% from the measured ones, and within 25% four times in five, though small ones can be far off."}, "notes": ["The gradients are for atoms at rest. Vzz is the tensor's principal value of largest size. A coupling is the size of eQVzz/h, for the isotope's tabulated quadrupole moment Q (Stone, IAEA, INDC(NDS)-0833, 2021, and for Bi arXiv:2503.19488). A site's number counts its element's sites in the structure's order. The gradients are calculated with harder PAW data than usual, which can change the gradients at elements other than Bi by about a tenth.", "Spin–orbit coupling is left out, which can move the gradients at and beside Bi and Te. In our tests it moved some heavy elements' by next to nothing, and Bi's in Bi₂Se₃ by over half.", "The remaining notes are on the crystal's structure and ground state.", "The ground state's two gaps alone don't show whether spin–orbit coupling has inverted the bands.", "Without spin–orbit coupling, the gap in r²SCAN+rVV10 of a compound of Pb, Bi or Po can be far wider than the real one, as it is in PbTe and Bi₂Te₃.", "With spin–orbit coupling a gap in r²SCAN+rVV10 is usually too narrow, unless the bands are inverted, so it needn't be nearer the real one than the gap without."], "values": {"sites": {"Cs": {"Vzz_1e21_V_per_m2": 3.17, "asymmetry": 0.28, "isotope": "133Cs", "quadrupole_coupling_size_MHz": 0.263, "highest_NQR_line_MHz": 0.056}, "Bi": {"Vzz_1e21_V_per_m2": 17.0, "asymmetry": 0.12, "Vzz_axis": "at 13° to its shortest bond (to Te)", "isotope": "209Bi", "quadrupole_coupling_size_MHz": 174, "highest_NQR_line_MHz": 28.9}, "Cd": {"Vzz_1e21_V_per_m2": -4.76, "asymmetry": 0.59}, "Te1": {"Vzz_1e21_V_per_m2": 21.3, "asymmetry": 0.22}, "Te2": {"Vzz_1e21_V_per_m2": -9.63, "asymmetry": 0.09}}}, "structure": {"cell": {"a": 4.581, "b": 16.568, "c": 11.889}, "sites": [["Cs", "4c", 0, 0.2528, 0.25], ["Bi", "4a", 0, 0, 0], ["Cd", "4c", 0, 0.544, 0.25], ["Te", "4c", 0, 0.9379, 0.25], ["Te", "8f", 0, 0.3717, 0.5445]], "relaxed_in": "r²SCAN+rVV10", "starting_structure": "a calculated one, made by putting other elements into a structure from the Materials Project or the Crystallography Open Database and relaxing it with the learned potential PET-OMat"}, "ground_state": {"method": "r²SCAN+rVV10", "program": "dft", "energy_above_hull_meV_per_atom": 0, "magnetic_order": "none"}, "notes_on_the_results": {"notes": ["Among the atoms of Bi, Vzz lies along 2 different directions.", "By Löwdin's projections, Bi's p orbital along the axis of Vzz holds 0.81 electrons, and the two across it 0.86 each on average. These counts move charge from anions to cations, so they compare only between sites with like neighbours, and to about 0.03 electron. In our tests an imbalance of under 0.2 electron followed the gradient poorly."]}, "run_times": {"this_property": ["r²SCAN+rVV10 single point with electric field gradients (12 atoms, 96 k-points, 800 eV cutoff): 2.9 min on 4 vCPUs (Intel Xeon).", "r²SCAN+rVV10 single point (12 atoms, 96 k-points): 99 s on 4 vCPUs (Intel Xeon).", "Together these used 18 vCPU-minutes."]}}